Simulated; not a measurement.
{"formula": "BaTi2O5", "space_group": "C2/m", "property": "relaxed structure and formation energy", "method": {"name": "r²SCAN", "program": "dft", "known_error": "On oxides and halides in our tests, it missed measured formation enthalpies by 0.07 eV per atom and volumes by 1% on average. Its competing phases and elements may have used any of our builds. Put on one zero, their energies agreed within 0.13 meV per atom in nine of ten, but about one magnetic run in fifty ended in another state."}, "notes": ["The hull is built from a list of measured and predicted phases of these elements, in the same method. Most of those were relaxed by a learned potential and then loosely by DFT, which in a few left the potential's cell as it was.", "In our tests the cohesive energies of 22 transition metals missed by 0.4 eV per atom on average, and a compound carries its elements' errors in proportion.", "A label such as Ba1 counts that element's sites, in the structure's order.", "The formation energy is relative to bcc Ba, ω-Ti (lower in r²SCAN than its usual form) and O₂ molecules.", "A real form can lie above another if it is made at high pressure or temperature. DFT can also misrank two forms, as r²SCAN puts rutile above anatase, and hcp Co above bcc.", "The gap in r²SCAN is typically 20 to 30% too narrow, by our tests."], "caution": "Some of these results are doubtful; see the notes after them.", "values": {"formation_energy_eV_per_atom": -3.388, "energy_above_hull_meV_per_atom": 8, "cohesive_energy_eV_per_atom": 6.59, "band_gap_eV": 2.29, "gap_is_direct": false, "least_direct_gap_eV": 2.84, "density_g_per_cm3": 5.11, "volume_Å3_per_atom": 12.72, "magnetic_order": "none", "dimensions_of_bonding": 3, "is_polar": false, "nearest_neighbours_Å": {"Ti–O": 1.72, "Ba–O": 2.7}, "neighbours": {"Ba1": "12 O at 2.81 to 3.03 Å [BaO₁₂ cuboctahedron]", "Ba2": "12 O at 2.70 to 3.32 Å [BaO₁₂ cuboctahedron; 1 more O at 3.95 Å]", "Ti1 and Ti3": "6 O at 1.80 to 2.17 Å [TiO₆ octahedron, uneven bonds, angles 77 to 106°]", "Ti2": "6 O (5 at 1.72 to 2.07 and 1 at 2.55 Å) [TiO₆ octahedron, uneven bonds, angles 74 to 104°]", "O1": "2 Ti at 1.95 Å (180° apart) and 4 Ba at 2.98 Å", "O2": "2 Ti at 1.94 Å (176° apart) and 3 Ba (1 at 2.96, 1 at 2.97 and 1 at 2.98 Å)", "O3": "3 Ti (2 at 1.98 and 1 at 2.11 Å) and 2 Ba at 3.03 and 3.32 Å", "O4": "4 Ti (2 at 2.01, 1 at 2.07 and 1 at 2.17 Å)", "O5": "1 Ti at 1.72 Å and 3 Ba at 2.70 Å", "O6": "2 Ti at 1.80 and 1.99 Å (100° apart) and 2 Ba at 2.70 Å", "O7": "3 Ti (1 at 1.83, 1 at 2.13 and 1 at 2.55 Å, the nearest two 94° apart) and 2 Ba at 2.86 Å", "O8": "2 Ti at 1.88 and 1.95 Å (162° apart) and 4 Ba (2 at 2.81 and 2 at 3.25 Å)"}, "shortest_distances_of_other_pairs_Å": {"Ti–Ti": 2.91, "Ba–Ti": 3.52, "Ba–Ba": 3.88}, "lowest_mixture_of_other_formulas": [{"formula": "Ba4Ti13O30", "space_group": "Cmce", "share_of_atoms": 0.653, "formation_energy_eV_per_atom": -3.389, "structure_is_from": "the Materials Project"}, {"formula": "BaTiO3", "space_group": "R3m", "share_of_atoms": 0.347, "formation_energy_eV_per_atom": -3.408, "structure_is_from": "the Materials Project"}], "energy_above_that_mixture_meV_per_atom": 8}, "measured": ["Measured at an unlisted temperature, in space group C2: a = 16.899 Å, b = 3.935 Å, c = 9.410 Å and β = 103.10° (Kimura et al., Acta Crystallographica C, 2003; COD 2013673). The relaxed volume is 0.2% larger. The relaxed crystal is more symmetric than the measured one: its cell's shape differs by strains of up to 1.3%, and its atoms are displaced by up to 0.15 Å.", "The measured optical gap is about 3.4 eV, at an unstated temperature, from the optical absorption edge, on a single crystal, for the crystal whose published structure has space group C2 (Akishige, Japanese Journal of Applied Physics, 2005).", "Measured on BaTi2O5 (monoclinic, C2): density 5.2 g/cm³ (single crystal).", "Measured: volume 12.68 Å³/atom (diffraction)."], "structure": {"cell": {"a": 16.938, "b": 3.885, "c": 9.525, "beta": 103.04}, "sites": [["Ba", "2a", 0, 0, 0], ["Ba", "4i", 0.1311, 0, 0.4843], ["Ti", "4i", 0.2945, 0, 0.1267], ["Ti", "4i", 0.3331, 0, 0.8031], ["Ti", "4i", 0.4617, 0, 0.2907], ["O", "2d", 0, 0.5, 0.5], ["O", "4i", 0.0344, 0, 0.7085], ["O", "4i", 0.1756, 0, 0.1619], ["O", "4i", 0.2353, 0, 0.8996], ["O", "4i", 0.2887, 0, 0.6221], ["O", "4i", 0.3479, 0, 0.3133], ["O", "4i", 0.3923, 0, 0.0747], ["O", "4i", 0.4417, 0, 0.7882]], "relaxed_in": "r²SCAN", "before_relaxation": {"source": "a calculated one from the Materials Project", "space_group": "C2/m", "cell": {"a": 17.07, "b": 3.915, "c": 9.695, "beta": 102.89}, "sites": [["Ba", "2a", 0, 0, 0], ["Ba", "4i", 0.1313, 0, 0.4868], ["Ti", "4i", 0.295, 0, 0.1265], ["Ti", "4i", 0.3327, 0, 0.8014], ["Ti", "4i", 0.4621, 0, 0.2912], ["O", "2d", 0, 0.5, 0.5], ["O", "4i", 0.0335, 0, 0.7067], ["O", "4i", 0.1756, 0, 0.1623], ["O", "4i", 0.2357, 0, 0.8998], ["O", "4i", 0.2894, 0, 0.6213], ["O", "4i", 0.3478, 0, 0.3122], ["O", "4i", 0.3933, 0, 0.0773], ["O", "4i", 0.4418, 0, 0.7893]]}}, "notes_on_the_results": {"notes": ["A learned potential took the relaxation's first steps, and DFT finished it. Its relaxation looked for no distortion of lower symmetry, except any that an order of spins or orbitals brings. A separate calculation of its harmonic phonons, in the same method, gave an imaginary mode. That may mean that the crystal would distort at 0 K. These values are for the structure as given.", "Through its 12 O, Ba1 shares faces with 4 Ba and 8 Ti, and corners with 6 Ba and 6 Ti. Through its 12 O, Ba2 shares faces with 4 Ba and 6 Ti, edges with 2 Ba, and corners with 5 Ba and 4 Ti. Through its 6 O, Ti1 shares edges with 6 Ti, and corners with 6 Ba and 2 Ti (Ti–O–Ti 151°). Through its 6 O, Ti2 shares faces with 4 Ba, edges with 3 Ti, and corners with 1 Ba and 4 Ti (Ti–O–Ti 157 to 170°). Through its 6 O, Ti3 shares faces with 6 Ba, an edge with 1 Ti, and corners with 5 Ti (Ti–O–Ti 162 to 180°).", "Another structure of this formula, one from the Materials Project in space group Pnma, lies 6 meV per atom below the crystal. That structure has a formation energy of −3.394 eV per atom and 13.8 Å³ per atom, and is listed with 32 atoms in its primitive cell. On its own mesh of k-points, that structure's gap is 3.3 eV in r²SCAN. The Materials Project or the COD lists a sample in that space group.", "Another structure of this formula, a measured one (COD 2013673) in space group C2, lies 3 meV per atom below the crystal, which counts as a tie, and has nearly the same volume.", "The relaxed crystal is itself among the listed phases, one from the Materials Project, and the Materials Project or the COD lists a sample in its space group.", "No moments survive from a start with parallel spins.", "The band gap is indirect, from the zone-boundary point k = (0.5, 0.5, −0.5) to the zone-boundary point k = (1, 0, −0.5). The least direct gap lies at the zone-boundary point k = (1, 0, −0.5). Here k is in the reciprocal axes of the conventional cell."]}, "run_times": {"relaxation_and_ground_state": ["r²SCAN single point, 2 runs (24 atoms): 9 s (36 k-points, spin-polarised) and 12 s (144 k-points) on 16 vCPUs (AMD EPYC).", "r²SCAN relaxation (24 atoms, 36 k-points, 6 steps): 9 s on 16 vCPUs (AMD EPYC).", "r²SCAN single point with band energies (24 atoms, 36 k-points, bands at 62 k-points): 6 s on 16 vCPUs (AMD EPYC).", "r²SCAN single point with band energies (24 atoms, 36 k-points, bands at 13 k-points): 16 s on 4 vCPUs (AMD EPYC).", "Together these used 11 vCPU-minutes."]}}